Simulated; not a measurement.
{"formula": "Pd3Pt2Zn3", "space_group": "Immm", "property": "plasma frequency and Fermi velocity", "method": {"name": "r²SCAN", "program": "The DFT code and BoltzTraP2 26.3.1", "known_error": "In our tests on 28 metals, its plasma frequencies missed the measured ones by 13% in the median and were mostly too high, most of all in the magnets Fe and FeSn, at 1.7 and 2.6 times the measured."}, "notes": ["BoltzTraP2 interpolated the bands from 1972 irreducible k-points. The sums over the Fermi surface are at 300 K, without spin–orbit coupling. The plasma frequency is Drude's, unscreened. All electrons are taken to have one mean free path λ, which isn't calculated. Correlations that make electrons heavier are left out."], "values": {"plasma_frequency_eV": 5.4, "rms_fermi_velocity_1e5_m_per_s": 6.99, "resistivity_times_mean_free_path_1e-16_ohm_m2": 12.6, "lowest_plasma_frequency_eV": 4.89, "highest_plasma_frequency_eV": 6.26, "resistivity_times_mean_free_path_along_best_axis_1e-16_ohm_m2": 9.74, "resistivity_times_mean_free_path_along_worst_axis_1e-16_ohm_m2": 15.5}, "structure": {"cell": {"a": 3.593, "b": 4.069, "c": 15.79}, "sites": [["Pd", "2a", 0, 0, 0], ["Pd", "4j", 0.5, 0, 0.3791], ["Pt", "4i", 0, 0, 0.2441], ["Zn", "2c", 0.5, 0.5, 0], ["Zn", "4j", 0.5, 0, 0.1266]], "relaxed_in": "r²SCAN", "starting_structure": "a calculated one from the Alexandria database"}, "ground_state": {"method": "r²SCAN", "program": "dft", "energy_above_hull_meV_per_atom": 57, "magnetic_order": "none"}, "notes_on_the_results": {"notes": ["The plasma frequency is 6.26 eV along a, 4.95 along c and 4.89 along b, with a root mean square of 5.40. On their own k-mesh, these sums have 0.33 states per eV and atom at the Fermi level.", "The resistivity times λ is 9.74 × 10⁻¹⁶ Ω m² along a, 14.1 along b and 15.5 along c, with a harmonic mean of 12.6."]}, "run_times": {"this_property": ["r²SCAN single point with band energies (8 atoms, 384 k-points, bands at 120 k-points): 20 s on 4 vCPUs (AMD EPYC).", "r²SCAN single point with band energies, 7 runs (8 atoms, 384 k-points): from 13 s (bands at 278 k-points) to 20 s (bands at 986 k-points) on 16 vCPUs (AMD EPYC), summing to 1.8 min.", "BoltzTraP2, band interpolation and Boltzmann transport, 4 runs (8 atoms, 6 bands): from 12 s (120 irreducible k-points) to 33 s (1,972 irreducible k-points) on 4 vCPUs (AMD EPYC), summing to 78 s.", "Together these used 35 vCPU-minutes."]}}